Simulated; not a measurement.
{"material": "amorphous SiO₂/largely crystalline HfO₂ with an oxide layer of 50% Al and 50% Ca", "family": "dipole layers between amorphous silica and largely crystalline hafnia", "design": {"dopant": "Ca", "codopant": "Al", "share": 50}, "added_cations_1e14_per_cm2": {"Al": 3.63, "Ca": 3.63}, "method": "Learned potentials made this structure. NEP89 quenched the two films, and PET-MAD relaxed them, and then, with every mass set to 25 u, melted the middle of the stack at 5000 K, held it at 3200 K for 4.5 ps, cooled it to 1400 K in 9 ps and then to 100 K, and relaxed it. r²SCAN at 500 eV (PAW, Γ point, dipole correction) then relaxed it for up to 12 steps, towards 0.12 eV/Å. Atoms tagged 0 stayed where the potentials put them, and those tagged 2 moved as one body. The undoped stacks' and crystalline oxides' values were calculated beforehand in the DFT code, with the same PAW files. A threshold shift is the vacuum step of a blank, which is the same stack with a layer of HfO₂, less this stack's.", "check_against_measurements": "This method missed its check: for six elements, differences between mean shifts were 0.32 V off, where 0.25 was allowed and predicting no change gives 0.44. That supports a large change's direction, and not its size. The other quantities are unchecked. Measured with Al alone, in other stacks: +40 mV for each 10¹⁴/cm² (Suarez-Segovia et al., IEEE Electron Device Letters), and +0.12 V for 0.56 nm of its oxide (Zheng et al., IEEE Transactions on Electron Devices, 2022). No measured shift was compared for Ca.", "limits": "There is no silicon channel, gate metal or fixed charge, and the layer was put at the interface by hand. The potentials have no explicit long-range electrostatics. PET-MAD's energies favour large dipoles more than r²SCAN's do, so it probably exaggerates differences between layers. The slab's free faces can set its gap. The melt's height is fixed by an assumed volume for each oxide, which the added thickness mostly repeats.", "note": "This is one small glass. Its step scatters from glass to glass by 0.6 to 1.2 V, depending on the layer, so only the mean of many is a prediction. A state's shares are as the DFT code divides it among the atoms, and another division would give other shares.", "zero_of_the_shifts": "The blank only adds HfO₂ to HfO₂, which should shift nothing, yet its vacuum step lies 0.26 ± 0.05 V from that of the stack with no layer, for an unknown cause. So the zero of these shifts is unsure by about that much, and those from the blank were mostly more negative than the measured ones.", "threshold_shift_of_all_cells_V": {"mean": -0.407, "standard_error": 0.08, "cells": 128, "mean_from_the_stack_with_no_layer": -0.143}, "r2SCAN": {"vacuum_step_hafnia_less_silica_eV": -0.079, "slab_gap_eV": 4.135, "highest_filled_state_shares": {"Si": 0.0, "O": 0.96, "Hf": 0.04, "Ca": 0.0, "Al": 0.0}, "lowest_empty_state_shares": {"Si": 0.19, "O": 0.64, "Hf": 0.11, "Ca": 0.04, "Al": 0.01}, "threshold_shift_V": -1.704, "largest_force_left_eV_per_angstrom": 0.44, "dopants": {"Al": {"effective_coordination_number": 3.96, "oxygen_bond_angstrom": 1.762, "share_of_its_oxygens_on_Si": 0.38, "share_of_its_oxygens_on_Hf": 0.54}, "Ca": {"effective_coordination_number": 4.73, "oxygen_bond_angstrom": 2.346, "share_of_its_oxygens_on_Si": 0.32, "share_of_its_oxygens_on_Hf": 0.74}}, "Si_O_Si_bridges": 43, "oxygens_on_one_Si": 10, "O_O_bonds": 0}, "structure_from_the_learned_potentials": {"cell_angstrom": [10.5, 10.5, 29.0], "elements": "Si Si Si O O Si O Si O O O O O Si O Si O Si O O O Si O O Si O O O O O Si Si Si O Si Si O Si O O O O Si O Si O O O O O Si Si O O O Si Si O O O Si O O Si O O O O O O O O O O Hf O Hf Hf Hf O O Hf O O O O O O Hf Hf O Hf Hf O O Hf Hf O O Hf Hf Hf O O O Hf O Hf O Hf Hf O O O O O Hf O O Hf O O O O O O O O O O Hf O O O O O Hf O O Hf O O O Hf O Ca O O Al O Ca O O Al Ca O Al O Ca Al O O", "tags": "011111111000010101011101111100100011001111100111110000000001000010010111211122221121122112212122121221212111221211121122111121211211222121222221111111111111111111", "positions_angstrom": [[6.223, 4.49, 6.705], [6.244, 4.261, 9.803], [8.471, 2.432, 10.692], [3.854, 2.965, 12.329], [8.242, 6.388, 13.702], [0.965, 5.57, 11.142], [0.853, 5.029, 9.604], [8.418, 9.073, 11.44], [10.368, 5.133, 12.224], [4.187, 0.811, 6.054], [7.568, 8.087, 6.156], [6.368, 3.982, 8.233], [7.666, 4.291, 5.957], [4.918, 7.193, 12.451], [9.73, 7.758, 7.637], [4.58, 1.498, 12.182], [4.166, 2.169, 8.249], [4.907, 2.981, 16.583], [9.373, 4.705, 7.892], [8.758, 1.719, 12.123], [3.699, 0.351, 12.916], [2.855, 9.493, 12.766], [4.89, 8.663, 6.51], [1.677, 9.46, 13.857], [7.6, 7.802, 13.936], [7.015, 5.645, 9.974], [8.005, 7.662, 10.826], [7.262, 10.139, 10.964], [3.679, 10.112, 8.348], [10.27, 10.38, 7.365], [7.464, 0.131, 9.407], [9.988, 9.17, 8.379], [6.169, 7.696, 6.965], [6.127, 0.39, 8.53], [6.67, 7.188, 10.033], [3.904, 4.473, 11.749], [9.416, 6.224, 5.608], [9.2, 7.764, 6.103], [9.691, 3.346, 10.231], [2.416, 5.048, 11.633], [3.616, 8.067, 12.819], [10.036, 9.414, 11.243], [0.959, 8.755, 10.618], [8.571, 9.499, 9.056], [10.389, 3.931, 8.904], [5.32, 7.439, 10.9], [8.331, 1.466, 9.408], [7.04, 3.212, 10.749], [1.003, 7.207, 11.01], [7.578, 8.339, 15.436], [9.216, 4.729, 6.261], [3.746, 9.859, 6.728], [6.428, 7.874, 8.589], [5.076, 3.48, 6.1], [2.205, 9.547, 6.188], [0.645, 10.102, 6.032], [0.906, 2.618, 6.362], [0.977, 9.071, 8.999], [0.717, 1.18, 5.56], [4.725, 4.415, 10.346], [3.995, 2.358, 6.628], [5.842, 6.102, 6.667], [2.51, 2.918, 6.236], [4.596, 0.791, 9.011], [4.583, 1.045, 10.594], [0.59, 2.769, 7.982], [10.373, 3.712, 5.686], [2.125, 9.611, 11.304], [10.183, 8.895, 5.337], [6.079, 7.725, 13.396], [5.991, 1.586, 12.885], [4.611, 5.601, 12.746], [9.779, 4.748, 21.841], [8.384, 10.446, 17.445], [9.696, 6.661, 19.316], [3.438, 9.373, 19.005], [1.03, 0.613, 22.134], [6.279, 8.521, 23.231], [2.775, 3.275, 23.233], [6.279, 9.995, 21.842], [9.984, 4.55, 19.178], [9.486, 2.79, 19.616], [6.278, 2.023, 21.648], [0.425, 8.505, 19.078], [0.87, 0.537, 20.049], [4.527, 1.978, 23.606], [1.028, 1.983, 23.606], [4.554, 0.875, 20.051], [7.711, 4.386, 15.916], [9.778, 3.277, 23.234], [2.78, 9.998, 21.848], [9.503, 9.972, 19.108], [6.275, 3.273, 23.233], [1.43, 4.741, 16.901], [1.029, 7.231, 23.607], [9.782, 8.526, 23.235], [4.027, 10.098, 17.052], [2.779, 2.025, 21.648], [5.002, 3.571, 18.136], [4.528, 0.611, 22.133], [4.526, 5.86, 22.127], [6.788, 10.019, 16.031], [6.282, 7.271, 21.644], [4.958, 9.622, 15.393], [8.024, 1.978, 23.605], [9.453, 1.213, 16.25], [5.873, 9.664, 17.845], [2.694, 1.168, 19.54], [8.029, 7.228, 23.6], [1.028, 5.864, 22.131], [6.441, 4.812, 19.172], [1.024, 4.425, 23.66], [9.67, 4.896, 15.241], [8.212, 2.771, 16.763], [10.378, 1.816, 18.01], [4.527, 4.419, 23.654], [2.883, 4.974, 19.123], [1.413, 6.173, 19.769], [9.784, 2.027, 21.65], [2.779, 8.524, 23.233], [7.011, 5.471, 17.437], [7.867, 5.968, 20.032], [2.369, 8.855, 16.717], [5.336, 1.404, 16.712], [8.027, 4.421, 23.656], [7.572, 3.233, 19.486], [9.781, 9.998, 21.847], [4.622, 5.556, 19.981], [10.345, 9.907, 15.606], [6.278, 4.745, 21.841], [2.222, 7.959, 18.566], [8.297, 0.763, 20.031], [4.53, 7.226, 23.6], [2.777, 7.275, 21.646], [9.789, 7.277, 21.647], [8.408, 8.422, 19.439], [8.027, 5.86, 22.129], [2.221, 3.084, 19.0], [2.775, 4.747, 21.845], [8.028, 0.61, 22.134], [4.531, 9.668, 23.658], [8.027, 9.67, 23.659], [1.031, 9.673, 23.663], [1.598, 2.74, 16.879], [3.392, 3.272, 16.045], [6.223, 8.491, 19.741], [3.302, 6.39, 17.778], [9.84, 6.719, 17.408], [0.223, 5.868, 16.22], [0.526, 2.085, 15.349], [3.176, 5.663, 15.633], [1.204, 6.973, 15.266], [8.009, 3.694, 13.812], [9.231, 4.978, 13.514], [6.388, 1.412, 18.92], [5.81, 3.82, 15.542], [1.157, 8.743, 15.416], [7.995, 0.879, 14.754], [10.224, 0.162, 13.435], [7.543, 2.042, 13.442], [2.68, 1.059, 17.5], [8.393, 8.992, 13.064]]}, "structure_after_r2SCAN": {"cell_angstrom": [10.5, 10.5, 29.0], "elements": "Si Si Si O O Si O Si O O O O O Si O Si O Si O O O Si O O Si O O O O O Si Si Si O Si Si O Si O O O O Si O Si O O O O O Si Si O O O Si Si O O O Si O O Si O O O O O O O O O O Hf O Hf Hf Hf O O Hf O O O O O O Hf Hf O Hf Hf O O Hf Hf O O Hf Hf Hf O O O Hf O Hf O Hf Hf O O O O O Hf O O Hf O O O O O O O O O O Hf O O O O O Hf O O Hf O O O Hf O Ca O O Al O Ca O O Al Ca O Al O Ca Al O O", "tags": "011111111000010101011101111100100011001111100111110000000001000010010111211122221121122112212122121221212111221211121122111121211211222121222221111111111111111111", "positions_angstrom": [[6.223, 4.49, 6.705], [6.275, 4.295, 9.799], [8.477, 2.446, 10.702], [3.949, 3.015, 12.332], [8.082, 6.439, 13.293], [1.002, 5.602, 11.135], [0.834, 5.055, 9.598], [8.443, 9.104, 11.441], [10.436, 5.177, 12.251], [4.187, 0.811, 6.054], [7.568, 8.087, 6.156], [6.368, 3.982, 8.233], [7.666, 4.291, 5.957], [4.933, 7.264, 12.483], [9.73, 7.758, 7.637], [4.707, 1.562, 12.181], [4.166, 2.169, 8.249], [5.057, 3.46, 16.826], [9.373, 4.705, 7.892], [8.783, 1.77, 12.142], [3.852, 0.374, 12.868], [2.909, 9.592, 12.69], [4.89, 8.663, 6.51], [1.745, 9.679, 13.772], [7.572, 7.802, 13.881], [7.065, 5.67, 9.943], [8.083, 7.703, 10.773], [7.276, 10.16, 10.962], [3.679, 10.112, 8.348], [10.27, 10.38, 7.365], [7.467, 0.141, 9.406], [9.988, 9.17, 8.379], [6.169, 7.696, 6.965], [6.127, 0.39, 8.53], [6.729, 7.213, 10.037], [3.952, 4.521, 11.749], [9.416, 6.224, 5.608], [9.2, 7.764, 6.103], [9.702, 3.349, 10.23], [2.456, 5.05, 11.576], [3.6, 8.126, 12.77], [10.068, 9.442, 11.268], [0.989, 8.787, 10.621], [8.571, 9.499, 9.056], [10.389, 3.931, 8.904], [5.422, 7.503, 10.955], [8.333, 1.478, 9.418], [7.06, 3.246, 10.746], [1.056, 7.238, 11.01], [7.759, 8.196, 15.423], [9.216, 4.729, 6.261], [3.746, 9.859, 6.728], [6.428, 7.874, 8.589], [5.076, 3.48, 6.1], [2.205, 9.547, 6.188], [0.645, 10.102, 6.032], [0.906, 2.618, 6.362], [0.977, 9.071, 8.999], [0.717, 1.18, 5.56], [4.763, 4.48, 10.339], [3.995, 2.358, 6.628], [5.842, 6.102, 6.667], [2.51, 2.918, 6.236], [4.596, 0.791, 9.011], [4.662, 1.111, 10.581], [0.59, 2.769, 7.982], [10.373, 3.712, 5.686], [2.182, 9.673, 11.224], [10.183, 8.895, 5.337], [5.984, 7.839, 13.542], [6.104, 1.684, 12.911], [4.629, 5.67, 12.738], [10.18, 5.237, 21.935], [8.808, 10.671, 17.532], [10.119, 7.077, 19.434], [3.973, 9.45, 18.907], [1.432, 1.102, 22.228], [6.68, 9.011, 23.325], [3.176, 3.764, 23.327], [6.68, 10.484, 21.935], [10.313, 4.971, 19.209], [9.858, 3.206, 19.705], [6.68, 2.512, 21.742], [0.865, 8.971, 19.265], [1.243, 1.068, 20.145], [4.928, 2.468, 23.7], [1.43, 2.472, 23.7], [4.896, 1.228, 20.081], [7.869, 4.624, 16.019], [10.18, 3.766, 23.327], [3.182, 10.487, 21.941], [9.892, 10.361, 19.258], [6.677, 3.763, 23.326], [1.378, 4.982, 16.581], [1.43, 7.72, 23.7], [10.183, 9.015, 23.329], [4.432, 10.527, 17.134], [3.18, 2.515, 21.742], [5.182, 4.138, 18.354], [4.93, 1.101, 22.226], [4.928, 6.349, 22.22], [7.279, 9.991, 16.117], [6.683, 7.761, 21.738], [5.441, 10.083, 15.485], [8.426, 2.468, 23.698], [9.699, 1.509, 16.298], [6.312, 10.028, 17.878], [3.041, 1.718, 19.626], [8.431, 7.718, 23.694], [1.429, 6.354, 22.224], [6.848, 5.266, 19.334], [1.426, 4.915, 23.753], [9.574, 5.514, 15.216], [8.357, 2.97, 16.812], [10.617, 2.203, 18.056], [4.929, 4.909, 23.748], [3.342, 5.394, 19.336], [1.771, 6.562, 19.902], [10.186, 2.517, 21.743], [3.181, 9.013, 23.327], [7.439, 5.77, 17.568], [8.275, 6.404, 20.136], [2.684, 9.268, 16.629], [5.453, 1.898, 17.019], [8.428, 4.91, 23.749], [7.94, 3.655, 19.568], [10.182, 10.487, 21.94], [5.057, 6.15, 20.083], [10.512, 10.162, 15.585], [6.679, 5.234, 21.935], [2.514, 8.305, 18.435], [8.684, 1.216, 20.115], [4.932, 7.716, 23.694], [3.179, 7.764, 21.74], [10.191, 7.766, 21.741], [8.777, 8.837, 19.581], [8.429, 6.349, 22.222], [2.495, 3.583, 19.07], [3.177, 5.237, 21.938], [8.43, 1.099, 22.227], [4.932, 10.158, 23.752], [8.429, 10.159, 23.752], [1.432, 10.163, 23.757], [1.766, 3.1, 16.96], [3.565, 3.687, 16.241], [6.5, 8.961, 19.859], [3.427, 6.579, 17.772], [10.375, 7.258, 17.528], [0.317, 6.302, 16.168], [0.765, 2.355, 15.425], [3.222, 5.902, 15.607], [1.382, 7.333, 15.23], [8.192, 3.752, 13.936], [9.228, 5.148, 13.485], [6.78, 1.823, 18.979], [5.931, 4.274, 15.732], [1.385, 9.082, 15.415], [8.221, 0.998, 14.812], [10.209, 0.238, 13.442], [7.648, 2.131, 13.52], [2.914, 1.378, 17.653], [8.341, 9.05, 13.063]]}, "run_times": ["melt and quench of 2 cells with the learned potential PET-MAD, 64 runs (162 atoms): 1,917 to 4,628 s each on 4 vCPUs (AMD EPYC, Intel Xeon).", "r²SCAN relaxation, 128 runs (162 atoms): 103 to 1,247 s each on 16 vCPUs (AMD EPYC, Intel Xeon).", "HSE06 single point, 4 runs (162 atoms): 404 to 486 s each on 16 vCPUs (AMD EPYC)."]}